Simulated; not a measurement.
{"formula": "Co2P5O15", "space_group": "P2/c", "property": "orbital make-up of the electronic states", "method": {"name": "r²SCAN+U (U = 2.3 eV on Co), with Löwdin's projections of the states", "program": "our DFT code", "known_error": "In our tests on eleven compounds of Cr to Ni, VASP's U, which acts on other orbitals than our DFT code's, gave the d states 1 to 9 points more of the valence edge, in one made the lowest empty state another band's, and moved the d states' centre up by up to 0.4 eV and the anion's p down by up to 0.6 in the five where those were compared, while another choice of orbitals often changes a share by 10 to 60% of itself."}, "notes": ["Our DFT code projects the states on free atoms' orbitals, made orthogonal by Löwdin's method, and our own script averages over energy, so counts and shares are approximate.", "A shell's centre is the mean energy of the middle 80% of its filled states, over all its element's atoms, and its marks are the means around their 10% and 90% points. Its count includes its share of the bonds, so a formally empty shell has one too.", "Energies are from the Fermi level, and states are counted down to −12 eV. A shell may have gaps between its marks, so its centre is a mean and needn't be a level. Weight in a distant band can pull a mark far out, and the centre too.", "The U lowers the filled states of the shell that it acts on and raises the empty ones, so these figures depend on its size.", "Densities of states are of both spins, and are converged to about 5%, except beside narrow peaks and in dips. Those at the Fermi level are averaged over about 0.1 eV, so beside a steep edge they take in its tail.", "The rest of the states lies in shells that aren't named, such as most elements' outer s, or in no orbital, as between the atoms. Most metals' empty p shells aren't projected on, so their neighbours' counts and shares take in part of that weight.", "The remaining notes are on the crystal's structure and ground state.", "r²SCAN+U can choose the wrong magnetic order, or give one to a crystal that really has none."], "caution": "Some of these results are doubtful; see the notes after them.", "values": {"filled_shells": {"Co 3d": {"electrons_per_atom": 6.9, "centre_eV": -4.0, "lower_mark_eV": -6.9, "upper_mark_eV": -1.0}, "P 3p": {"electrons_per_atom": 1.1, "centre_eV": -6.55, "lower_mark_eV": -10.4, "upper_mark_eV": -2.7}, "O 2p": {"electrons_per_atom": 4.9, "centre_eV": -3.95, "lower_mark_eV": -7.9, "upper_mark_eV": -1.5}}, "states_at_the_fermi_level_per_eV_per_atom": 0.22, "mean_states_per_eV_per_atom_in_ranges_from_the_fermi_level": {"−1.5 to 0 eV": 0.33, "−0.3 to 0 eV": 0.15, "0 to 0.3 eV": 0.15, "0 to 1.5 eV": 0.03}, "shares_at_the_fermi_level_percent": {"Co 3d": 71, "O 2p": 27, "P 3p": 1, "the rest": 1}, "states_at_the_fermi_level_per_eV_per_atom_of_its_element": {"Co 3d": 1.73, "P 3p": 0.009, "O 2p": 0.087}}, "structure": {"cell": {"a": 5.236, "b": 7.953, "c": 13.302, "beta": 106.39}, "sites": [["Co", "4g", 0.0764, 0.21, 0.4727], ["P", "2e", 0, 0.4267, 0.25], ["P", "4g", 0.3554, 0.3242, 0.8916], ["P", "4g", 0.5097, 0.018, 0.3593], ["O", "2f", 0.5, 0.099, 0.25], ["O", "4g", 0.0669, 0.3351, 0.1633], ["O", "4g", 0.1607, 0.3022, 0.9531], ["O", "4g", 0.2001, 0.0099, 0.5838], ["O", "4g", 0.2468, 0.4489, 0.7965], ["O", "4g", 0.3556, 0.125, 0.4115], ["O", "4g", 0.3586, 0.1546, 0.8253], ["O", "4g", 0.3636, 0.3679, 0.5531]], "relaxed_in": "r²SCAN+U (U = 2.3 eV on Co)", "starting_structure": "a calculated one from the Materials Project"}, "ground_state": {"method": "r²SCAN+U", "program": "our DFT code", "energy_above_hull_meV_per_atom": 29, "magnetic_order": "antiferromagnetic", "kind_of_order_is_decided_in_this_method": false}, "notes_on_the_results": {"notes": ["What a shell has below the lowest energy that is counted, as in the 2s bands of N, O and F, is left out, so its count can be short. That limit may run through a band here, so the marks and centres of P 3p may depend on it.", "Within 1.5 eV of the Fermi level the density of states, per eV and atom and averaged over about 0.1 eV, is highest (1.01) at −1.25 eV. Within 1.5 eV of the Fermi level it is lowest (0.000) at +1.25 eV.", "The remaining notes are on the crystal's structure and ground state.", "The magnetic order is undecided, since the lowest states are too close to rank with confidence.", "The electrons with a U may settle in several states, and this is the lowest that a search found in this cell.", "The ground state's Fermi level lies about 0.2 eV above a gap of about 0.5 eV, with 2 electrons between them for every 44 atoms, and about 0.2 eV below a gap of about 2.3 eV, with 2 holes between them for every 44 atoms. A functional without exact exchange, or a high symmetry, can spread out a carrier that the real crystal traps.", "The crystal comes out as a metal with its U, which suits insulators: a U favours moments, and an order of charges or orbitals that would open a gap can be missed."]}, "run_times": {"this_property": ["Our DFT code, r²SCAN+U single point with density of states (44 atoms, 105 k-points, 702-point k-mesh for the density of states, spin-polarised): 15 min on 16 vCPUs (AMD EPYC)."]}}